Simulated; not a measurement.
{"formula": "MoSeS", "space_group": "P-6m2", "property": "point defect", "of": {"defect": "S vacancy"}, "method": {"name": "DD-RSH-CAM supercell at one k-point, with the atoms held where r²SCAN+rVV10 left them after a search in PBEsol, and corrected for its size", "program": "VASP 6.6.1, with our DFT code for the band gap and the permittivities, and pydefect 0.10.1 for the correction", "known_error": "Seven anion vacancies' levels were 0.2 eV from measured ones on average."}, "notes": ["Charges from +2 to −2 were calculated, in a supercell of 54 atoms whose images lie 9.7 Å apart. There, at one mean-value k-point, away from Γ, VASP relaxed ten defect structures with PBEsol, and then, with r²SCAN+rVV10, the best at each charge that the defect held. A relaxation stops, often at its first step in the second functional, once it is predicted to gain under 4 meV more in the first or 8 meV in the second, and that gain is counted. One that runs out of steps may have up to 50 meV left. The size correction (after Kumagai and Oba) uses a static permittivity of 6.4 to 15.8 by axis.", "VASP then ran DD-RSH-CAM on three of the defect's structures and on the perfect cell, with the atoms held. Those are the states that were stable in r²SCAN or might become so, and the hybrid hasn't tested any other charge. The valence-band top is the perfect cell's highest level, moved by r²SCAN's step from its k-point to the true top, and the gap of 1.0 eV is DD-RSH-CAM's by our DFT code. DD-RSH-CAM's share of exact exchange falls from 100% at short range to 8% at long range, which is the inverse of the crystal's electronic permittivity, and is half way between at 0.4 Å. Where a band edge is made of d levels whose shell isn't full, DD-RSH-CAM's gap can be far too wide: by 1 to 3 eV in the monoxides from MnO to NiO (Liu et al., 2020, J. Phys.: Condens. Matter 32, 015502). In our tests it is 0.7 eV too wide in TiO₂, whose shell is empty, and in LiCoO₂, whose cobalt has no moment, it is 6.5 eV where HSE06 gives 4.2."], "caution": "The crystal's structure or ground state is in some doubt; see the notes after the results.", "structure": {"cell": {"a": 3.237, "c": 12.766}, "sites": [["Mo", "1a", 0, 0, 0], ["Mo", "1d", "1/3", "2/3", 0.5], ["Se", "2g", 0, 0, 0.3683], ["S", "2h", "1/3", "2/3", 0.1204]], "relaxed_in": "r²SCAN+rVV10", "starting_structure": "a calculated one from the Alexandria database"}, "values": {"host_band_gap_eV": 1.01, "stable_charges": [0, -1], "transition_levels": [{"charges": "0/-1", "above_valence_band_eV": 0.59, "below_conduction_band_eV": 0.42}]}, "ground_state": {"method": "r²SCAN+rVV10", "program": "our DFT code", "energy_above_hull_meV_per_atom": 13, "magnetic_order": "none"}, "notes_on_the_results": {"notes": ["As the Fermi level rises through the gap, the defect's charge goes from 0 to −1. (0/−1) lies 0.59 eV above the valence-band top and 0.42 eV below the conduction-band bottom. No positive state was found to be stable in the gap.", "Counting from the valence-band top, the study from r²SCAN+rVV10's energies, in HSE06's gap of 1.0 eV, has (0/−1) at 0.77 eV. That puts (0/−1) 0.22 eV below HSE06's conduction-band bottom.", "At a charge of 0, its 3 nearest Mo (at first 2.42 Å away) move by under 0.05 Å on average. At a charge of −1, with one unpaired electron and 80% of the atoms' spin on three Mo, its 3 nearest Mo (at first 2.42 Å away) move by under 0.05 Å on average.", "The remaining notes are on the crystal's structure and ground state.", "At its size, the gap in r²SCAN+rVV10 is typically 20 to 40% too narrow, by our tests, and can be under half the real one."]}, "run_times": {"this_property": ["Our DFT code, r²SCAN DFPT permittivity and Born charges with their ground state (6 atoms, 300 k-points, further k-points of its own for the field's response): 13 s on 16 vCPUs (AMD EPYC).", "Our DFT code, RPA@r²SCAN dielectric matrix at one q-point with its ground state (6 atoms, 9 k-points, 1,040 empty bands, 150 eV screening cutoff): 27 s on 16 vCPUs (AMD EPYC).", "Our DFT code, DD-RSH-CAM single point, 2 runs (6 atoms, 243 k-points): 34 to 37 s each on 16 vCPUs (AMD EPYC).", "Our DFT code, DD-RSH-CAM's screened stand-in single point with band energies (6 atoms, 243 k-points, bands at 2 k-points): 52 s on 16 vCPUs (AMD EPYC).", "Our DFT code, r²SCAN single point, 2 runs (6 atoms): 5 s (98 k-points) and 7 s (432 k-points) on 4 vCPUs (AMD EPYC).", "Our DFT code, r²SCAN single point with band energies, 3 runs (6 atoms): from 6 s (300 k-points, bands at 13 k-points) to 13 s (300 k-points, bands at 124 k-points) on 4 vCPUs (AMD EPYC), summing to 30 s.", "Our DFT code, HSE06 single point with band energies (6 atoms, 243 k-points, bands at 2 k-points): 40 s on 16 vCPUs (AMD EPYC).", "Our DFT code, HSE06 single point (6 atoms, 243 k-points): 28 s on 16 vCPUs (AMD EPYC).", "Our DFT code, r²SCAN DFPT Γ-point phonons, permittivity and Born charges with their ground state (6 atoms, 300 k-points, further k-points of its own for the field's response): 24 s on 16 vCPUs (AMD EPYC).", "pydefect, finite-size charge corrections, 12 runs: 2 to 3 s each on 4 vCPUs, summing to 30 s.", "Its runs, timed or not, include those on the perfect crystal, and the semilocal search for the defect's structures."]}}